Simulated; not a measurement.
{"material": "amorphous SiO₂/largely crystalline HfO₂ with an oxide layer of 75% Ti and 25% Be", "family": "dipole layers between amorphous silica and largely crystalline hafnia", "design": {"dopant": "Ti", "codopant": "Be", "share": 25}, "added_cations_1e14_per_cm2": {"Be": 1.81, "Ti": 5.44}, "method": "Learned potentials made this structure. NEP89 quenched the two films, and PET-MAD relaxed them, and then, with every mass set to 25 u, melted the middle of the stack at 5000 K, held it at 3200 K for 4.5 ps, cooled it to 1400 K in 9 ps and then to 100 K, and relaxed it. r²SCAN at 500 eV (PAW, Γ point, dipole correction) then relaxed it for up to 12 steps, towards 0.12 eV/Å. Atoms tagged 0 stayed where the potentials put them, and those tagged 2 moved as one body. The undoped stacks' and crystalline oxides' values were calculated beforehand in the DFT code, with the same PAW files. A threshold shift is the vacuum step of a blank, which is the same stack with a layer of HfO₂, less this stack's.", "check_against_measurements": "This method missed its check: for six elements, differences between mean shifts were 0.32 V off, where 0.25 was allowed and predicting no change gives 0.44. That supports a large change's direction, and not its size. The other quantities are unchecked. No measured shift was compared for Be. Measured with Ti alone, in other stacks: about +0.25 V for 1 nm of its oxide (Maeng et al., Applied Physics Letters 96, 082905, 2010).", "limits": "There is no silicon channel, gate metal or fixed charge, and the layer was put at the interface by hand. The potentials have no explicit long-range electrostatics. PET-MAD's energies favour large dipoles more than r²SCAN's do, so it probably exaggerates differences between layers. The slab's free faces can set its gap. The melt's height is fixed by an assumed volume for each oxide, which the added thickness mostly repeats.", "note": "This is one small glass. Its step scatters from glass to glass by 0.6 to 1.2 V, depending on the layer, so only the mean of many is a prediction. A state's shares are as the DFT code divides it among the atoms, and another division would give other shares.", "zero_of_the_shifts": "The blank only adds HfO₂ to HfO₂, which should shift nothing, yet its vacuum step lies 0.26 ± 0.05 V from that of the stack with no layer, for an unknown cause. So the zero of these shifts is unsure by about that much, and those from the blank were mostly more negative than the measured ones. This layer's mean shift is negative from the blank and positive from the stack with no layer, so the calculation doesn't show which way it moves a threshold.", "threshold_shift_of_all_cells_V": {"mean": -0.066, "standard_error": 0.066, "cells": 126, "mean_from_the_stack_with_no_layer": 0.199}, "r2SCAN": {"vacuum_step_hafnia_less_silica_eV": -1.927, "slab_gap_eV": 3.043, "highest_filled_state_shares": {"Si": 0.0, "O": 0.93, "Hf": 0.04, "Be": 0.02, "Ti": 0.01}, "lowest_empty_state_shares": {"Si": 0.0, "O": 0.21, "Hf": 0.07, "Be": 0.0, "Ti": 0.72}, "threshold_shift_V": -0.094, "largest_force_left_eV_per_angstrom": 0.1, "dopants": {"Be": {"effective_coordination_number": 3.71, "oxygen_bond_angstrom": 1.626, "share_of_its_oxygens_on_Si": 0.0, "share_of_its_oxygens_on_Hf": 0.88}, "Ti": {"effective_coordination_number": 4.57, "oxygen_bond_angstrom": 1.881, "share_of_its_oxygens_on_Si": 0.24, "share_of_its_oxygens_on_Hf": 0.68}}, "Si_O_Si_bridges": 44, "oxygens_on_one_Si": 8, "O_O_bonds": 0}, "structure_from_the_learned_potentials": {"cell_angstrom": [10.5, 10.5, 29.0], "elements": "Si O O Si O O Si O O O O O O O O O O O Si Si O Si O O O O Si Si O O Si O O Si Si O Si O Si Si O O O O Si Si O O O O O O O Si Si O O O Si Si Si O O Si O O O Si O O O Si O Hf Hf O Hf O O O Hf O O Hf O O O O O O Hf Hf Hf O O O O Hf O Hf Hf O O Hf Hf O O Hf O Hf Hf O Hf O Hf O Hf O O O O O Hf O O Hf O O O Hf O O O O O O O O O O O Hf O Hf Be Ti Be O O O O O O O O O O O Ti Ti Ti O Ti O Ti O", "tags": "1101100101110010011011110110010001000101000001111001001000110110100010101112221221122122211212112222111212211222211211112211221211212112212211121111111111111111111111", "positions_angstrom": [[5.506, 9.537, 11.075], [3.615, 6.515, 10.151], [6.627, 9.704, 5.635], [10.436, 2.041, 12.46], [7.518, 4.425, 13.325], [6.718, 4.893, 7.828], [4.509, 2.993, 8.542], [5.89, 2.901, 9.352], [7.6, 8.615, 7.926], [10.267, 2.348, 17.773], [5.837, 5.81, 11.856], [6.946, 9.303, 10.362], [5.556, 5.339, 5.491], [1.045, 4.351, 6.152], [4.28, 9.859, 10.082], [8.348, 3.036, 8.492], [1.243, 9.675, 5.766], [7.491, 4.43, 10.527], [1.831, 4.255, 12.65], [0.204, 8.68, 6.542], [4.986, 8.186, 11.809], [8.502, 1.01, 14.739], [5.679, 0.292, 12.04], [9.791, 9.587, 10.656], [4.457, 6.346, 7.611], [0.685, 3.24, 13.241], [5.037, 6.849, 10.884], [7.862, 9.688, 6.711], [9.864, 2.401, 6.455], [1.637, 4.174, 11.016], [4.021, 10.445, 8.651], [7.293, 3.114, 6.043], [2.915, 6.08, 5.518], [0.453, 3.629, 10.001], [3.371, 5.82, 8.674], [4.822, 3.277, 6.962], [7.117, 3.914, 9.072], [0.363, 7.179, 10.293], [1.555, 5.878, 6.408], [7.367, 5.222, 11.932], [3.652, 4.265, 9.091], [3.831, 10.454, 5.531], [1.917, 5.953, 7.989], [3.85, 1.557, 8.741], [6.113, 4.17, 6.49], [0.425, 9.754, 11.882], [5.975, 7.117, 9.586], [9.971, 4.879, 9.753], [7.391, 10.369, 14.371], [1.891, 1.73, 6.384], [5.171, 9.845, 7.67], [1.608, 9.264, 10.798], [8.015, 0.734, 7.2], [0.844, 2.901, 6.888], [9.537, 6.277, 10.42], [9.223, 9.119, 6.033], [2.683, 10.059, 7.816], [0.941, 3.118, 8.502], [0.413, 8.723, 9.772], [7.263, 8.057, 9.363], [2.395, 0.167, 6.329], [3.776, 1.056, 14.092], [9.16, 1.561, 13.352], [8.362, 2.306, 7.021], [8.501, 7.059, 9.493], [4.749, 7.971, 5.612], [0.517, 7.113, 6.15], [4.431, 6.442, 5.997], [8.738, 6.141, 11.851], [0.293, 8.938, 8.149], [10.154, 2.516, 10.916], [5.069, 9.499, 6.07], [7.581, 0.41, 19.668], [6.179, 2.094, 19.327], [10.232, 8.885, 15.207], [3.719, 9.186, 21.689], [4.837, 7.438, 21.978], [6.202, 0.435, 23.45], [10.373, 5.562, 17.791], [3.718, 5.692, 21.69], [4.834, 0.437, 21.975], [5.062, 2.275, 17.725], [5.041, 0.184, 19.736], [7.5, 9.18, 23.079], [3.719, 2.189, 21.688], [2.984, 8.09, 14.655], [8.97, 5.684, 21.69], [6.246, 2.181, 21.492], [8.644, 0.431, 23.501], [7.298, 10.075, 17.471], [6.516, 8.707, 15.994], [2.252, 9.185, 23.083], [1.111, 5.741, 19.384], [3.395, 3.939, 23.502], [3.319, 5.557, 16.038], [5.384, 3.973, 19.812], [8.644, 3.929, 23.5], [4.834, 3.94, 21.976], [8.649, 7.433, 23.507], [7.497, 2.18, 23.076], [0.734, 9.192, 19.413], [8.488, 7.919, 16.111], [1.7, 5.69, 13.377], [2.249, 2.187, 23.078], [3.118, 10.003, 15.253], [0.953, 3.937, 23.452], [8.971, 9.18, 21.689], [8.916, 0.709, 18.002], [5.309, 5.544, 17.65], [10.088, 7.432, 21.981], [10.084, 3.932, 21.977], [1.0, 9.176, 21.499], [7.5, 5.682, 23.079], [8.05, 5.363, 18.749], [3.728, 9.26, 18.836], [3.401, 7.439, 23.509], [1.07, 2.108, 19.329], [10.244, 7.355, 19.822], [2.723, 2.467, 18.412], [2.184, 0.07, 19.389], [6.248, 9.179, 21.495], [6.207, 7.433, 23.452], [3.869, 4.091, 17.562], [0.149, 3.938, 19.846], [6.203, 3.936, 23.45], [2.249, 5.688, 23.082], [10.191, 0.539, 19.755], [0.996, 2.181, 21.494], [7.875, 2.607, 18.411], [9.062, 7.182, 17.915], [6.247, 5.682, 21.494], [2.192, 7.902, 18.893], [0.997, 5.681, 21.496], [3.256, 2.693, 16.053], [3.298, 3.698, 13.101], [3.395, 0.438, 23.5], [8.969, 2.18, 21.686], [7.889, 2.228, 15.574], [0.958, 7.432, 23.457], [0.954, 0.437, 23.451], [7.485, 7.75, 19.075], [6.168, 5.958, 19.347], [4.952, 7.588, 19.888], [10.085, 0.431, 21.977], [5.049, 5.839, 16.037], [7.115, 3.798, 14.977], [3.62, 1.593, 17.374], [9.378, 0.254, 15.87], [2.793, 5.036, 18.906], [5.914, 2.35, 14.037], [10.445, 8.978, 13.226], [1.236, 10.01, 15.616], [0.88, 0.734, 12.352], [8.3, 4.566, 16.262], [5.382, 4.276, 15.45], [3.516, 0.02, 17.146], [0.649, 7.197, 15.739], [5.885, 6.982, 15.535], [2.17, 6.557, 14.964], [9.038, 4.045, 17.795], [4.138, 2.94, 14.493], [9.886, 9.16, 17.934], [5.652, 0.548, 13.783], [5.33, 8.768, 17.71], [6.599, 9.414, 19.178], [5.137, 9.617, 14.863]]}, "structure_after_r2SCAN": {"cell_angstrom": [10.5, 10.5, 29.0], "elements": "Si O O Si O O Si O O O O O O O O O O O Si Si O Si O O O O Si Si O O Si O O Si Si O Si O Si Si O O O O Si Si O O O O O O O Si Si O O O Si Si Si O O Si O O O Si O O O Si O Hf Hf O Hf O O O Hf O O Hf O O O O O O Hf Hf Hf O O O O Hf O Hf Hf O O Hf Hf O O Hf O Hf Hf O Hf O Hf O Hf O O O O O Hf O O Hf O O O Hf O O O O O O O O O O O Hf O Hf Be Ti Be O O O O O O O O O O O Ti Ti Ti O Ti O Ti O", "tags": "1101100101110010011011110110010001000101000001111001001000110110100010101112221221122122211212112222111212211222211211112211221211212112212211121111111111111111111111", "positions_angstrom": [[5.505, 9.554, 11.033], [3.653, 6.521, 10.149], [6.627, 9.704, 5.635], [10.453, 2.256, 12.396], [7.661, 4.486, 13.261], [6.718, 4.893, 7.828], [4.509, 2.993, 8.542], [5.886, 2.915, 9.366], [7.6, 8.615, 7.926], [10.323, 2.707, 17.456], [5.903, 5.848, 11.859], [6.956, 9.331, 10.353], [5.556, 5.339, 5.491], [1.045, 4.351, 6.152], [4.255, 9.799, 10.056], [8.348, 3.036, 8.492], [1.243, 9.675, 5.766], [7.527, 4.467, 10.501], [1.845, 4.488, 12.492], [0.204, 8.68, 6.542], [5.03, 8.21, 11.8], [8.472, 1.22, 14.581], [5.666, 0.404, 11.867], [9.804, 9.677, 10.621], [4.457, 6.346, 7.611], [0.776, 3.425, 13.152], [5.074, 6.863, 10.88], [7.862, 9.688, 6.711], [9.864, 2.401, 6.455], [1.604, 4.36, 10.881], [4.021, 10.445, 8.651], [7.293, 3.114, 6.043], [2.915, 6.08, 5.518], [0.427, 3.751, 9.914], [3.371, 5.82, 8.674], [4.822, 3.277, 6.962], [7.117, 3.914, 9.072], [0.435, 7.255, 10.314], [1.555, 5.878, 6.408], [7.442, 5.283, 11.883], [3.652, 4.265, 9.091], [3.831, 10.454, 5.531], [1.917, 5.953, 7.989], [3.85, 1.557, 8.741], [6.113, 4.17, 6.49], [0.449, 9.931, 11.812], [6.024, 7.111, 9.588], [9.964, 4.997, 9.591], [7.381, 10.578, 14.177], [1.891, 1.73, 6.384], [5.171, 9.845, 7.67], [1.626, 9.413, 10.747], [8.015, 0.734, 7.2], [0.844, 2.901, 6.888], [9.605, 6.355, 10.375], [9.223, 9.119, 6.033], [2.683, 10.059, 7.816], [0.941, 3.118, 8.502], [0.431, 8.79, 9.766], [7.282, 8.088, 9.367], [2.395, 0.167, 6.329], [3.758, 1.366, 13.791], [9.132, 1.857, 13.249], [8.362, 2.306, 7.021], [8.57, 7.174, 9.501], [4.749, 7.971, 5.612], [0.517, 7.113, 6.15], [4.431, 6.442, 5.997], [8.821, 6.183, 11.804], [0.293, 8.938, 8.149], [10.117, 2.702, 10.871], [5.069, 9.499, 6.07], [7.602, 0.771, 19.37], [6.21, 2.47, 19.034], [10.313, 9.118, 15.162], [3.75, 9.571, 21.377], [4.867, 7.823, 21.666], [6.232, 0.82, 23.138], [10.397, 5.93, 17.542], [3.748, 6.077, 21.377], [4.865, 0.822, 21.663], [5.147, 2.645, 17.404], [5.067, 0.559, 19.43], [7.53, 9.566, 22.766], [3.75, 2.574, 21.375], [2.916, 8.482, 14.286], [9.0, 6.069, 21.378], [6.276, 2.566, 21.18], [8.675, 0.816, 23.188], [7.329, 10.393, 17.194], [6.548, 8.998, 15.714], [2.282, 9.57, 22.77], [1.177, 6.145, 19.082], [3.426, 4.324, 23.19], [3.407, 5.919, 15.721], [5.38, 4.344, 19.503], [8.674, 4.314, 23.187], [4.864, 4.325, 21.663], [8.679, 7.818, 23.194], [7.527, 2.565, 22.764], [0.755, 9.573, 19.087], [8.514, 8.171, 15.918], [1.677, 5.941, 13.158], [2.279, 2.572, 22.766], [3.071, 10.35, 14.986], [0.983, 4.322, 23.139], [9.001, 9.566, 21.377], [8.91, 1.094, 17.688], [5.388, 5.903, 17.325], [10.119, 7.818, 21.669], [10.115, 4.317, 21.664], [1.03, 9.561, 21.186], [7.53, 6.067, 22.766], [8.059, 5.725, 18.484], [3.76, 9.639, 18.52], [3.431, 7.824, 23.196], [1.13, 2.455, 19.017], [10.278, 7.734, 19.541], [2.802, 2.835, 18.138], [2.203, 0.454, 19.072], [6.278, 9.564, 21.182], [6.238, 7.818, 23.14], [3.933, 4.458, 17.251], [0.183, 4.305, 19.523], [6.233, 4.321, 23.138], [2.279, 6.073, 22.769], [10.213, 0.918, 19.436], [1.026, 2.566, 21.182], [7.951, 2.982, 18.234], [9.05, 7.495, 17.738], [6.277, 6.068, 21.181], [2.215, 8.278, 18.587], [1.027, 6.066, 21.184], [3.285, 3.022, 15.772], [3.364, 4.016, 12.854], [3.425, 0.824, 23.188], [8.999, 2.565, 21.374], [7.838, 2.333, 15.561], [0.988, 7.817, 23.145], [0.984, 0.822, 23.139], [7.486, 8.1, 18.88], [6.18, 6.329, 19.046], [4.952, 7.962, 19.587], [10.115, 0.816, 21.664], [5.101, 6.17, 15.703], [7.151, 3.96, 14.893], [3.69, 1.962, 17.083], [9.449, 0.506, 15.631], [2.834, 5.433, 18.555], [5.966, 2.564, 13.874], [10.522, 9.19, 13.186], [1.302, 10.216, 15.739], [0.866, 0.927, 12.277], [8.392, 4.754, 16.052], [5.422, 4.562, 15.195], [3.616, 0.398, 16.858], [0.76, 7.416, 15.582], [5.908, 7.309, 15.16], [2.217, 6.892, 14.67], [9.168, 4.366, 17.604], [4.197, 3.236, 14.234], [9.884, 9.48, 17.651], [5.628, 0.792, 13.582], [5.371, 9.073, 17.417], [6.629, 9.774, 18.89], [5.084, 9.949, 14.718]]}, "run_times": ["melt and quench of 2 cells with the learned potential PET-MAD, 64 runs (166 atoms): 2,324 to 5,666 s each on 4 vCPUs (AMD EPYC, Intel Xeon).", "r²SCAN relaxation, 128 runs (166 atoms): 115 to 806 s each on 16 vCPUs (AMD EPYC, Intel Xeon).", "HSE06 single point, 4 runs (166 atoms): 637 to 804 s each on 16 vCPUs (AMD EPYC, Intel Xeon)."]}